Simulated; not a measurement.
{"formula": "Y4GeAsTe2", "space_group": "P2/m", "property": "orbital make-up of the electronic states", "method": {"name": "r²SCAN+rVV10, with Löwdin's projections of the states", "program": "our DFT code", "known_error": "In our tests on 61 crystals, our DFT code and VASP agreed within 0.05 eV on a centre and 1 point on a share nine times in ten, but another choice of orbitals often changes a share by 10 to 60% of itself, and typically moves a centre by 0.1 eV, or by 0.3 for an early metal's d and 0.7 for a metal's p."}, "notes": ["Our DFT code projects the states on free atoms' orbitals, made orthogonal by Löwdin's method, and our own script averages over energy, so counts and shares are approximate.", "A shell's centre is the mean energy of the middle 80% of its filled states, over all its element's atoms, and its marks are the means around their 10% and 90% points. Its count includes its share of the bonds, so a formally empty shell has one too.", "Energies are from the Fermi level, and states are counted down to −17 eV. A shell may have gaps between its marks, so its centre is a mean and needn't be a level. Weight in a distant band can pull a mark far out, and the centre too.", "Densities of states are of both spins, and are converged to about 5%, except beside narrow peaks and in dips. Those at the Fermi level are averaged over about 0.1 eV, so beside a steep edge they take in its tail.", "The rest of the states lies in shells that aren't named, such as most elements' outer s, or in no orbital, as between the atoms. Most metals' empty p shells aren't projected on, so their neighbours' counts and shares take in part of that weight.", "The d shell of Y is wide enough to take in part of the neighbours' states, so its weight in the filled states and at the Fermi level can be too high.", "These states are calculated without spin–orbit coupling, which would split Te 5p."], "structure": {"cell": {"a": 7.291, "b": 4.211, "c": 7.44, "beta": 108.99}, "sites": [["Y", "2m", 0.2573, 0, 0.7806], ["Y", "2n", 0.2369, 0.5, 0.2197], ["Ge", "1a", 0, 0, 0], ["As", "1e", 0.5, 0.5, 0], ["Te", "1f", 0, 0.5, 0.5], ["Te", "1g", 0.5, 0, 0.5]], "relaxed_in": "r²SCAN+rVV10", "starting_structure": "a calculated one from the Alexandria database"}, "values": {"filled_shells": {"Y 4d": {"electrons_per_atom": 2.0, "centre_eV": null, "lower_mark_eV": null, "upper_mark_eV": -0.9}, "Ge 4s": {"electrons_per_atom": 1.4, "centre_eV": -8.43, "lower_mark_eV": -8.6, "upper_mark_eV": -7.4}, "Ge 4p": {"electrons_per_atom": 3.3, "centre_eV": -1.95, "lower_mark_eV": -3.6, "upper_mark_eV": -1.3}, "As 4s": {"electrons_per_atom": 1.5, "centre_eV": -11.27, "lower_mark_eV": -11.4, "upper_mark_eV": -10.9}, "As 4p": {"electrons_per_atom": 4.0, "centre_eV": -3.18, "lower_mark_eV": -4.5, "upper_mark_eV": -2.3}, "Te 5s": {"electrons_per_atom": 1.6, "centre_eV": -12.38, "lower_mark_eV": -12.7, "upper_mark_eV": -11.8}, "Te 5p": {"electrons_per_atom": 4.6, "centre_eV": -4.01, "lower_mark_eV": -5.2, "upper_mark_eV": -2.6}}, "states_at_the_fermi_level_per_eV_per_atom": 0.26, "mean_states_per_eV_per_atom_in_ranges_from_the_fermi_level": {"−1.5 to 0 eV": 0.18, "−0.3 to 0 eV": 0.21, "0 to 0.3 eV": 0.35, "0 to 1.5 eV": 0.46}, "shares_at_the_fermi_level_percent": {"Y 4d": 83, "Te 5p": 6, "Ge 4p": 4, "As 4p": 2, "the rest": 4}, "states_at_the_fermi_level_per_eV_per_atom_of_its_element": {"Y 4d": 0.43, "Ge 4s": 0.002, "Ge 4p": 0.081, "As 4s": 0.002, "As 4p": 0.049, "Te 5s": 0.002, "Te 5p": 0.061}}, "ground_state": {"method": "r²SCAN+rVV10", "program": "our DFT code", "energy_above_hull_meV_per_atom": 0, "magnetic_order": "none"}, "notes_on_the_results": {"notes": ["Part of Y 4d lies far down, among the s bands, which pull its lower mark down to −8.7 eV, and can pull its centre too, which comes out at −3.19 eV, so neither is given as a value.", "Within 1.5 eV of the Fermi level the density of states, per eV and atom and averaged over about 0.1 eV, is highest (0.69) at the upper end of that range. Within 1.5 eV of the Fermi level it is lowest (0.057) at −0.80 eV."]}, "run_times": {"this_property": ["Our DFT code, r²SCAN+rVV10 single point with density of states (8 atoms, 225 k-points, 1,600-point k-mesh for the density of states): 42 s on 16 vCPUs (AMD EPYC)."]}}